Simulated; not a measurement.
{"formula": "AgCoO2", "space_group": "P6_3/mmc", "property": "point defect", "of": {"defect": "Dy on Ag's site"}, "method": {"name": "HSE06 supercell at one k-point, with the atoms held where r²SCAN left them after a search in PBEsol, and corrected for its size, with the 4f electrons of Dy held in the core, as many as Dy³⁺ has", "program": "VASP 6.6.1, with our DFT code for the band gap and the permittivities, and pydefect 0.10.1 for the correction", "known_error": "This sort of defect wasn't checked systematically, but donors' levels deeper than 0.1 eV were 0.3 eV from measured ones on average, and anion vacancies' 0.5 eV; any level at which the 4f shell of Dy gains or loses an electron is missing, and so is any charge that needs one."}, "notes": ["Charges from +2 to 0 were calculated, in a supercell of 96 atoms whose images lie 9.9 Å apart. There, at one mean-value k-point, away from Γ, VASP relaxed seven defect structures with PBEsol, and then, with r²SCAN, the best at each charge that the defect held. A relaxation stops, often at its first step in the second functional, once it is predicted to gain under 4 meV more in the first or 8 meV in the second, and that gain is counted. One that runs out of steps may have up to 50 meV left. The size correction (after Kumagai and Oba) uses a static permittivity of 11.3 to 13.0 by axis.", "The 4f electrons of Dy are held in the core, so any band edge, level or trapping that they would bring is left out.", "Only the nearest neighbours are listed, so longer bonds may be left out. The host's Co may turn high-spin beside a defect, which wasn't sought, so lower states may have been missed.", "HSE06 may make the gap of a non-magnetic compound of Co far too wide, as it does pyrite's by over 1 eV, so levels may lie nearer one edge or both than is given.", "The remaining notes are on the crystal's structure and ground state.", "r²SCAN puts Cu's and Ag's filled d levels too high, so such a compound's gap is typically 0.8 to 1.5 eV too narrow, and can close."], "caution": "Some of these results are doubtful; see the notes after them.", "values": {"host_band_gap_eV": 2.76, "stable_charges": null, "transition_levels": [{"charges": "+2/+1", "above_valence_band_eV": null, "below_conduction_band_eV": null}, {"charges": "+1/0", "above_valence_band_eV": null, "below_conduction_band_eV": null}]}, "structure": {"cell": {"a": 2.859, "c": 12.282}, "sites": [["Ag", "2c", "1/3", "2/3", 0.25], ["Co", "2a", 0, 0, 0], ["O", "4f", "1/3", "2/3", 0.0778]], "relaxed_in": "r²SCAN", "starting_structure": "a calculated one from the Materials Project"}, "ground_state": {"method": "r²SCAN", "program": "our DFT code", "energy_above_hull_meV_per_atom": 0, "magnetic_order": "none"}, "notes_on_the_results": {"notes": ["VASP then ran HSE06 on two of the defect's structures and on the perfect cell, with the atoms held. Those are the states that were stable in r²SCAN or might become so, and the hybrid hasn't tested any other charge. The valence-band top is the perfect cell's highest level, moved by r²SCAN's step from its k-point to the true top, and the gap of 2.8 eV is HSE06's by our DFT code.", "The study in r²SCAN has these doubts. At a charge of +1 no state was found that holds the electron tightly, but it may well trap itself on Co, so that charge's energy and levels aren't settled. At a charge of 0 no state was found that holds the electron tightly, but it may well trap itself on Co, so that charge's energy and levels aren't settled. Whether a charge more negative than +1 is stable isn't known, since that turns on an energy that this method can't give. The hybrid ran only on its structures, so a level beside a charge of +1 and 0 isn't settled here either.", "A carrier that is widely spread in r²SCAN isn't shown to be localised in the hybrid. In so small a cell its exchange with itself and the size correction then make its level too deep, so that isn't settled.", "As the Fermi level rises through the gap, the defect's charge seems to go from +2 to +1, then 0. (+2/+1) isn't settled, and came out 1.90 eV above the valence-band top and 0.87 eV below the conduction-band bottom. (+1/0) isn't settled: at a charge of 0, a further electron may well be held like the one before it, but this method can't show by how much. It isn't known whether the defect can turn negative.", "Counting from the valence-band top, the study from r²SCAN's energies, in the same gap, has (+2/+1) shallow, about 0.22 eV from the conduction-band bottom by a hydrogen-like model; (+1/0) shallow, about 0.055 eV from the conduction-band bottom by a hydrogen-like model. Not all of that study's levels are settled.", "At a charge of +2, it has 2 O at 2.13 Å, where Ag had 2 O at 2.12 Å. At a charge of +1, with one unpaired electron, it has 2 O at 2.14 Å, where Ag had 2 O at 2.12 Å."]}, "run_times": {"this_property": ["Our DFT code, r²SCAN single point (8 atoms, 128 k-points): 3 s on 4 vCPUs (AMD EPYC 9R45).", "Our DFT code, HSE06 single point with band energies (8 atoms, 300 k-points, bands at 4 k-points): 50 s on 16 vCPUs (Intel Xeon).", "Our DFT code, r²SCAN single point with band energies (8 atoms, 300 k-points, bands at 4 k-points): 6 s on 4 vCPUs (Intel Xeon).", "Our DFT code, r²SCAN DFPT Γ-point phonons, permittivity and Born charges with their ground state (8 atoms, 363 k-points, further k-points of its own for the field's response): 21 s on 16 vCPUs (AMD EPYC).", "pydefect, finite-size charge corrections, 7 runs: 2 to 3 s each on 4 vCPUs, summing to 16 s.", "Its runs, timed or not, include those on the perfect crystal, and the semilocal search for the defect's structures."]}}